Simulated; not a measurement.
{"formula": "CaAu2Si", "space_group": "Cmcm", "property": "relaxed structure and formation energy", "method": {"name": "r²SCAN", "program": "our DFT code", "known_error": "On alloys and other crystals with few anions or none in our tests, it missed measured formation enthalpies by 0.05 eV per atom and volumes by 1.5% on average. Its competing phases and elements may have used any of our builds. Put on one zero, their energies agreed within 0.13 meV per atom in nine of ten, but about one magnetic run in fifty ended in another state."}, "notes": ["A learned potential took the relaxation's first steps, and DFT finished it. No distortion of lower symmetry was looked for, except any that an order of spins or orbitals brings, so the crystal may be unstable against one.", "The values with spin–orbit coupling rest on a further run, with no atom moved. All the others leave it out. In our tests on six compounds, our DFT code and VASP differed by 0.01 eV per atom on average in the coupling's effect on the formation energy.", "The hull is built from a list of measured and predicted phases of these elements, in the same method. Most of those were relaxed by a learned potential and then loosely by DFT, which in a few left the potential's cell as it was.", "In our tests the cohesive energies of 22 transition metals missed by 0.4 eV per atom on average, and a compound carries its elements' errors in proportion.", "The states at the Fermi level are averaged over about 0.1 eV.", "The formation energy is relative to fcc Ca, fcc Au and diamond Si."], "values": {"formation_energy_eV_per_atom": -0.577, "energy_above_hull_meV_per_atom": 52, "cohesive_energy_eV_per_atom": 3.98, "band_gap_eV": 0.0, "states_at_fermi_level_per_eV_per_atom": 0.28, "unenhanced_sommerfeld_coefficient_mJ_per_K2_per_mol_of_atoms": 0.65, "density_g_per_cm3": 9.93, "volume_Å3_per_atom": 19.32, "magnetic_order": "none", "formation_energy_with_spin_orbit_eV_per_atom": -0.597, "band_gap_with_spin_orbit_eV": 0.0, "states_at_fermi_level_with_spin_orbit_per_eV_per_atom": 0.28, "dimensions_of_bonding": 3, "is_polar": false, "nearest_neighbours_Å": {"Au–Si": 2.5, "Ca–Si": 2.97}, "neighbours": {"Ca": "3 Si (1 at 2.97 and 2 at 3.05 Å), 10 Au (4 at 3.14, 4 at 3.26 and 2 at 3.44 Å) and 2 Ca at 3.73 Å", "Au": "3 Si (1 at 2.50 and 2 at 2.69 Å), 4 Au (1 at 2.83, 1 at 3.08 and 2 at 3.12 Å) and 5 Ca (2 at 3.14, 2 at 3.26 and 1 at 3.44 Å)", "Si": "6 Au (2 at 2.50 and 4 at 2.69 Å) and 3 Ca (1 at 2.97 and 2 at 3.05 Å)"}, "lowest_mixture_of_other_formulas": [{"formula": "CaAuSi", "space_group": "Imm2", "share_of_atoms": 0.375, "formation_energy_eV_per_atom": -0.744, "structure_is_from": "OQMD"}, {"formula": "Ca3Au9Si2", "space_group": "Pnnm", "share_of_atoms": 0.35, "formation_energy_eV_per_atom": -0.593, "structure_is_by_analogy": true}, {"formula": "Ca2Au6Si3", "space_group": "P-62m", "share_of_atoms": 0.275, "formation_energy_eV_per_atom": -0.515, "structure_is_from": "Alexandria"}], "energy_above_that_mixture_meV_per_atom": 52}, "structure": {"cell": {"a": 4.194, "b": 10.375, "c": 7.105}, "sites": [["Ca", "4c", 0, 0.0541, 0.25], ["Au", "8f", 0, 0.356, 0.051], ["Si", "4c", 0, 0.7681, 0.25]], "relaxed_in": "r²SCAN", "before_relaxation": {"source": "a calculated one from the Alexandria database", "space_group": "Cmcm", "cell": {"a": 4.221, "b": 10.432, "c": 7.185}, "sites": [["Ca", "4c", 0, 0.055, 0.25], ["Au", "8f", 0, 0.357, 0.0505], ["Si", "4c", 0, 0.7692, 0.25]]}}, "notes_on_the_results": {"notes": ["Another structure of this formula, one from Alexandria in space group Cmcm too but with its atoms arranged differently, lies 13 meV per atom below the crystal. That structure has a formation energy of −0.590 eV per atom and 20.8 Å³ per atom, and is listed with 8 atoms in its primitive cell. On its own mesh of k-points, that structure's gap is zero in r²SCAN.", "No lower state came from starting with parallel spins.", "Its electrons could fill whole bands, but these overlap the next by at least 1.97 eV."]}, "run_times": {"relaxation_and_ground_state": ["The learned potential PET-MAD, first guess at the structure, which DFT may not use (8 atoms): 18 s on 4 vCPUs (Intel Xeon).", "Our DFT code, r²SCAN single point, 5 runs (8 atoms): from 9 s (240 k-points, light settings) to 21 s (576 k-points) on 4 vCPUs (AMD EPYC), summing to 73 s.", "Our DFT code, r²SCAN relaxation (8 atoms, 240 k-points, 6 steps): 11 s on 16 vCPUs (AMD EPYC).", "Our DFT code, r²SCAN single point with band energies (8 atoms, 288 k-points, bands at 244 k-points): 10 s on 16 vCPUs (AMD EPYC).", "Our DFT code, r²SCAN single point with density of states (8 atoms, 108 k-points, 864-point k-mesh for the density of states): 20 s on 4 vCPUs (AMD EPYC).", "Our DFT code, r²SCAN+SOC single point with density of states (8 atoms, 108 k-points, 864-point k-mesh for the density of states): 22 s on 16 vCPUs (AMD EPYC).", "Together these used 19 vCPU-minutes."]}}